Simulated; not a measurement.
{"title": "On bare rutile SnO₂(110), BBr₃ converts the oxide: one Sn atom leaves with Br ligands, and the rest of the reagent stays", "sort": "conversion", "process": "A model of a step in thermal atomic layer etching. Materials and reagents are varied systematically, so this pair needn't be a known or workable etch.", "surface": "bare rutile SnO₂(110). The reacting atom is one of the top Sn atoms, chosen for its low coordination. It starts with 5 O as neighbours.", "notation": "Each energy is that of its equation's right side less the left, so it's negative where energy is released. What isn't in square brackets is a gas.", "series": [{"series": "On oxides, BBr₃ converts the oxide: a metal atom leaves with Br ligands, and the rest of the reagent stays", "what_changes": "the surface", "here": "bare rutile SnO₂(110)"}, {"series": "On the (110) face of a rutile dioxide, BBr₃ converts the oxide: a metal atom leaves with Br ligands, and the rest of the reagent stays", "what_changes": "the compound", "here": "SnO₂"}], "method": {"slab": "The slab was cut from the bulk crystal, with 4 trilayers, of which the lowest 2 are held. Its back is bare and relaxed. For this record DFT relaxed all but the 72 held atoms of the slab's 144 (Sn₄₈O₉₆), in a periodic cell of 11.71 by 11.71 Å at 70° (1.29 nm²) that is 32.5 Å high.", "dft": "Plane-wave PAW DFT in our DFT code, with a cutoff of 570 eV (around which the plane waves fade out), the Γ point alone, Gaussian smearing of 0.02 eV and a dipole correction. Each gas is one molecule in a box, at the same cutoff. Structures were converged on r²SCAN+rVV10's own forces, to 0.03 eV/Å unless a doubt says otherwise, by our optimiser, in which a learned potential only chooses the next point. Each energy is then a single point with a search for lower electronic states, magnetic ones included. The values in HSE06-D3(BJ), rev-vdW-DF2, RPBE and ωB97M-V are such single points on r²SCAN+rVV10's structures, and not those methods' own minima or saddles. RPBE has no dispersion term, so can put a state that dispersion binds, as it does a large adsorbed molecule, far too high.", "search": "Each changed surface was searched with the potential PET-MAD-S 1.6, learned from r²SCAN without spin, with D3(BJ) added, in 576 relaxations from random starts, short hot dynamics, ligands placed anew and hops of anions. Only forms in which every ligand is whole and bonded to some metal atom or the new centre, and no other metal atom has moved by over 1.6 Å, were counted. Those counts include a deeper search, from new starts and with more moves of anions, for the surface with 2 B in place of its Sn atom, and 2 Br adsorbed. Molecules' shapes and spins were searched with the learned potential OrbMol-v2. DFT relaxed the lowest one or few of each, and its own lowest is given. A lower form may exist."}, "known_errors": ["This sort of step hasn't been checked against measurements on surfaces.", "A search with twice the effort and another seed led DFT to a form of one of the changed surfaces over 0.1 eV lower in 11 of 46 repeated cases (by up to 1.33 eV). Those repeats were made without any deeper search. On halides, slabs with 1.5 to 2.1 times the atoms changed 12 cases' energies by 0.076 eV on average (2.1% of their mean size), and by at most 0.22. VASP, on the same structures and where it found the same total moments, changed 26 cases' energies by 0.035 eV on average (1.3% of their mean size), and by at most 0.18. A finer k-mesh changed 24 cases' energies by 0.007 eV on average (0.2% of their mean size), and by at most 0.08.", "With two or more ligands on the atom, one search alone can miss a far lower form. ", "Molecules and crystals passed our check of the changes between like cases, against measured or tabulated enthalpies, which include the vibrations that these energies lack. r²SCAN+rVV10's mean errors, with their shares of the enthalpies' mean size, were 0.17 eV (5%) for 19 sublimations of halides, 0.10 eV (9%) for 13 gaseous dimers and adducts, 0.31 eV (33%) for 9 gas reactions that each exchange two to four F for Cl (half of it from InF₃ alone) and 0.33 eV (35%) for 4 reactions that form gaseous acetylacetonates. In the first two groups its values mostly lie above the enthalpies. On r²SCAN+rVV10's structures the four shares were 4, 8, 50 and 52% in HSE06-D3(BJ); 11, 10, 39 and 46% in rev-vdW-DF2; 43, 42, 41 and 53% in RPBE; 4, 5, 35 and 24% in ωB97M-V.", "Energies are electronic ones, extrapolated to no smearing, with no zero-point, thermal or entropy terms and no spin–orbit coupling. They hold for this slab and coverage, and the slab's size wasn't varied for this case.", "These are differences between minima. No barrier was calculated, nor any decomposition of the ligands, and each gas is the one written molecule, though some would condense or form larger ones.", "A conversion counts from the free reagent and the bare surface, so it includes the binding of all that stays. The merely adsorbed reagent may lie far lower, so a negative value doesn't show that the oxide is etched."], "doubts": ["Binding on this face changes with the number of layers. On the bare slab, split water is bound about 0.1 eV (6%) more weakly than with five or six."], "values": [{"quantity": "energy of the conversion", "definition": "[the starting surface] + 2 BBr₃ → [the surface with 2 B in place of its Sn atom, and 2 Br adsorbed] + SnBr₄", "eV": {"r²SCAN+rVV10": -5.7, "HSE06-D3(BJ)": -5.86, "rev-vdW-DF2": -5.55, "RPBE": -4.49}, "agreement": "The 3 methods with dispersion agree on the sign, and span 0.31 eV, or 5% of r²SCAN+rVV10's value. RPBE, without dispersion, has the same sign as r²SCAN+rVV10."}], "states": {"about": "All of these are r²SCAN+rVV10's, unless a key names another method. An atom's number is its place in the cell, and a bonded neighbour is any atom within about 1.3 times the sum of the covalent radii. A slab's gap and edges are those of the whole thin slab at its k-points, surface states and underside included, so they aren't the material's own. Where a molecule has no bound empty level, its LUMO is a state of its box. The dipole is the whole cell's, and is positive where its positive end is on top. Numbers differ from state to state. Positions are those of the reacting atom, its ligands and their bonded neighbours, or of the atoms around a vacancy, with the vacuum along +z.", "each": [{"state": "the starting surface", "formula": "Sn₄₈O₉₆", "bonded_neighbours_Å": {"Sn116": "O104 1.98, O127 2.05, O128 2.05, O134 2.05, O133 2.05"}, "bonds_that_tie_it_to_the_surface_Å": {"Sn116": [1.98, 2.05, 2.05, 2.05, 2.05]}, "bader_charges_e": {"Sn116": 2.53}, "gap_eV": {"r²SCAN+rVV10": 1.44, "HSE06-D3(BJ)": 2.43}, "band_edges_from_the_vacuum_eV": {"r²SCAN+rVV10": {"highest_filled": -7.84, "lowest_empty": -6.4}, "HSE06-D3(BJ)": {"highest_filled": -8.65, "lowest_empty": -6.22}}, "dipole_e_Å": -0.02, "positions_Å": "O104 12.41 4.58 15.33; Sn116 12.40 4.58 17.31; O127 10.38 4.69 17.60; O128 13.00 6.52 17.60; O133 11.81 2.64 17.60; O134 14.43 4.48 17.60"}, {"state": "BBr₃", "formula": "BBr₃", "bonded_neighbours_Å": {"B1": "Br4 1.90, Br3 1.90, Br2 1.90"}, "bader_charges_e": {"B1": 1.73, "Br4": -0.58}}, {"state": "the surface with 2 B in place of its Sn atom, and 2 Br adsorbed", "formula": "Sn₄₇B₂O₉₆Br₂", "other_starts_relaxed_by_dft_lie_higher_by_eV": [0.1, 0.25, 0.27, 0.27], "bonded_neighbours_Å": {"B144": "O104 1.39, O133 1.40, O132 1.40", "B145": "O126 1.39, O127 1.39, O142 1.42"}, "bonds_that_tie_it_to_the_surface_Å": {"B144": [1.39, 1.4, 1.4], "B145": [1.39, 1.39, 1.42]}, "ligands'_bonds_to_metal_atoms_Å": ["Br: Br146–Sn116 2.46", "Br: Br147–Sn115 2.46"], "bader_charges_e": {"B144": 2.42, "B145": 2.4, "Br146": -0.41, "Br147": -0.41, "sum over the ligands": -0.82}, "gap_eV": {"r²SCAN+rVV10": 1.06, "HSE06-D3(BJ)": 1.89}, "band_edges_from_the_vacuum_eV": {"r²SCAN+rVV10": {"highest_filled": -7.68, "lowest_empty": -6.62}, "HSE06-D3(BJ)": {"highest_filled": -8.32, "lowest_empty": -6.42}}, "dipole_e_Å": -0.24, "positions_Å": "O104 12.50 4.45 15.43; Sn115 9.91 2.87 17.48; Sn116 14.87 6.34 17.48; O126 10.57 5.00 17.43; O127 12.64 6.45 17.43; O132 12.11 2.85 17.17; O133 14.13 4.27 17.17; O142 10.74 6.96 18.68; B144 12.92 3.85 16.62; B145 11.43 5.98 17.92; Br146 14.67 6.11 19.92; Br147 10.19 2.98 19.92"}, {"state": "SnBr₄", "formula": "SnBr₄", "bonded_neighbours_Å": {"Sn1": "Br5 2.45, Br4 2.45, Br3 2.45, Br2 2.45"}, "bader_charges_e": {"Sn1": 1.76, "Br2": -0.44, "Br3": -0.44, "Br4": -0.44, "Br5": -0.44}, "homo_lumo_gap_eV": {"r²SCAN+rVV10": 3.82, "HSE06-D3(BJ)": 4.65}, "positions_Å": "Sn1 7.73 7.30 7.61; Br2 6.03 6.30 6.16; Br3 7.34 9.72 7.78; Br4 7.61 6.29 9.84; Br5 9.95 6.91 6.66"}]}, "run_times": ["r²SCAN+rVV10 relaxation in our DFT code, with the learned potential PET-MAD choosing the steps, 6 runs (144 to 147 atoms): 70 to 253 s each on 16 vCPUs (AMD EPYC, Intel Xeon).", "r²SCAN+rVV10 single point in our DFT code, with a search for lower electronic states, 6 runs (144 to 147 atoms): 75 to 313 s each on 16 vCPUs (AMD EPYC, Intel Xeon).", "search for low forms with the learned potential PET-MAD and D3(BJ), 4 runs (147 atoms): 2,879 to 3,445 s each on 16 vCPUs (AMD EPYC, Intel Xeon).", "search for low forms with the learned potential PET-MAD and D3(BJ) (144 atoms): 1,638 s on 32 vCPUs (Intel Xeon).", "rev-vdW-DF2 single point in our DFT code, with a search for lower electronic states, 2 runs (144 to 147 atoms): 55 to 124 s each on 16 vCPUs (AMD EPYC, Intel Xeon).", "RPBE single point in our DFT code, with a search for lower electronic states, 2 runs (144 to 147 atoms): 53 to 62 s each on 16 vCPUs (AMD EPYC).", "HSE06-D3(BJ) single point in our DFT code, with a search for lower electronic states (144 atoms): 14 s on one H200.", "ωB97M-V single point in our DFT code, with a search for lower electronic states (144 atoms): 31 s on one H200.", "search for a molecule's low forms with the learned potential OrbMol-v2, 2 runs (4 to 5 atoms): 11 to 16 s each on 8 vCPUs (AMD EPYC).", "r²SCAN+rVV10 relaxation of a molecule in our DFT code, with the learned potential OrbMol-v2 choosing the steps, 2 runs (4 to 5 atoms): 14 to 49 s each on 16 vCPUs (AMD EPYC, Intel Xeon).", "r²SCAN+rVV10 single point of a molecule in our DFT code, with a search for lower electronic states, 2 runs (4 to 5 atoms): 34 to 135 s each on 8 vCPUs (AMD EPYC, Intel Xeon).", "rev-vdW-DF2 single point of a molecule in our DFT code, with a search for lower electronic states, 2 runs (4 to 5 atoms): 21 to 81 s each on 8 vCPUs (AMD EPYC, Intel Xeon).", "RPBE single point of a molecule in our DFT code, with a search for lower electronic states, 2 runs (4 to 5 atoms): 10 to 37 s each on 8 vCPUs (AMD EPYC, Intel Xeon).", "HSE06-D3(BJ) single point of a molecule in our DFT code, with a search for lower electronic states (4 atoms): 11 s on one H200.", "ωB97M-V single point of a molecule in our DFT code, with a search for lower electronic states (4 atoms): 12 s on one H200.", "HSE06-D3(BJ) single point in our DFT code, with a search for lower electronic states (147 atoms): 467 s on 16 vCPUs (AMD EPYC).", "HSE06-D3(BJ) single point of a molecule in our DFT code, with a search for lower electronic states (5 atoms): 28 s on 16 vCPUs (Intel Xeon 6975P-C).", "ωB97M-V single point of a molecule in our DFT code, with a search for lower electronic states (5 atoms): 186 s on 16 vCPUs (Intel Xeon)."]}